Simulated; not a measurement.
{"formula": "Nb6VSn", "space_group": "Pm-3", "property": "electric field gradients and quadrupole couplings", "method": {"name": "r²SCAN", "program": "dft", "known_error": "In our tests on 74 crystals, none a known magnet or with a U, 83 quadrupole couplings lay typically 10% from the measured ones, but small ones can be far off, and in four salts with nearly degenerate d orbitals Fe's Mössbauer splittings were mostly 1.6 to 3 times too large."}, "notes": ["The gradients are for atoms at rest. Vzz is the tensor's principal value of largest size. A coupling is the size of eQVzz/h, for the isotope's tabulated quadrupole moment Q (Stone, IAEA, INDC(NDS)-0833, 2021).", "Spin–orbit coupling is left out, which can move the gradients at and beside Sn. In our tests it moved some heavy elements' by next to nothing, and Bi's in Bi₂Se₃ by over half.", "The gradients are those of the magnetic state, whose order, uneven filling of the orbitals or slight distortion can give a site a gradient or an asymmetry that the structure's symmetry forbids. Where it makes a site's atoms differ, the largest is given. An NQR line leaves out the hyperfine field of that order, which would split it.", "The remaining notes are on the crystal's structure and ground state.", "r²SCAN can give a metal moments that are too large, or that the real one lacks, and can choose the wrong order."], "caution": "Some of these results are doubtful; see the notes after them.", "structure": {"cell": {"a": 5.237}, "sites": [["Nb", "6f", 0.2401, 0, 0.5], ["V", "1a", 0, 0, 0], ["Sn", "1b", 0.5, 0.5, 0.5]], "relaxed_in": "r²SCAN", "starting_structure": "a calculated one from the Alexandria database"}, "values": {"sites": {"Nb": {"Vzz_1e21_V_per_m2": 11.9, "asymmetry": 0.9, "Vzz_axis": "along ⟨100⟩ (towards a neighbouring Nb)", "isotope": "93Nb", "quadrupole_coupling_size_MHz": 91.9, "highest_NQR_line_MHz": 14.2}, "V": {"Vzz_1e21_V_per_m2": 0.0}, "Sn": {"Vzz_1e21_V_per_m2": 0.0}}}, "ground_state": {"method": "r²SCAN", "program": "dft", "energy_above_hull_meV_per_atom": 6, "magnetic_order": "ferromagnetic"}, "notes_on_the_results": {"notes": ["By Löwdin's projections, Nb's d orbitals hold 4.41 electrons, and dxy + dx²−y² − (dxz + dyz)/2 − dz² is −0.17, with z along the axis of Vzz. These counts move charge from anions to cations, so they compare only between sites with like neighbours, and to about 0.03 electron. A positive imbalance makes Vzz more positive, but uneven p orbitals, which aren't counted, often outweigh it.", "Where the asymmetry is near 1, Vzz's sign and axis say little."]}, "run_times": {"this_property": ["r²SCAN single point with electric field gradients, 2 runs (8 atoms, spin-polarised): 30 s (1,372 k-points) and 32 s (2,662 k-points) on 16 vCPUs (AMD EPYC).", "r²SCAN single point (8 atoms, 1,024 k-points, spin-polarised): 82 s on 4 vCPUs (AMD EPYC).", "Together these used 22 vCPU-minutes."]}}